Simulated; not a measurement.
{"formula": "ZrFeRuSn", "space_group": "F-43m", "property": "a calculation that gave no result", "of": {"calculation": "small strains"}, "method": {"name": "small strains, for the crystal as relaxed in r²SCAN", "program": "The DFT code for the ground state"}, "notes": ["The remaining notes are on the crystal's structure and ground state.", "r²SCAN puts the magnetic metals Cr, Fe and Co too low in energy beside many of their compounds, so one that has been made can seem unstable, most of all where that element is among its competing phases.", "r²SCAN can give a metal moments that are too large, or that the real one lacks, and can choose the wrong order."], "caution": "The crystal's structure or ground state is in some doubt; see the notes after the results.", "structure": {"cell": {"a": 6.415}, "sites": [["Zr", "4a", 0, 0, 0], ["Fe", "4c", 0.25, 0.25, 0.25], ["Ru", "4d", 0.75, 0.75, 0.75], ["Sn", "4b", 0.5, 0.5, 0.5]], "relaxed_in": "r²SCAN", "starting_structure": "a calculated one from the Open Quantum Materials Database"}, "ground_state": {"method": "r²SCAN", "program": "dft", "energy_above_hull_meV_per_atom": 159, "magnetic_order": "antiferromagnetic"}, "notes_on_the_results": {"notes": ["A strained cell's electrons did not reach self-consistency.", "The remaining notes are on the crystal's structure and ground state.", "In its magnetic order, a distortion strains the crystal by up to 1.2%, which is averaged out in the structure that is given."]}, "run_times": {"this_calculation": ["r²SCAN relaxation in a fixed cell for the elastic constants, with its SCF unconverged, 4 runs (8 atoms, 2,475 k-points, spin-polarised): 12 to 19 min each on 16 vCPUs (AMD EPYC), summing to 60 min."]}}